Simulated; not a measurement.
{"formula": "SrCo4In2Ge4", "space_group": "I-42m", "property": "Bader charges", "method": {"name": "r²SCAN, with Bader's analysis of the density", "program": "our DFT code", "known_error": "In our tests on over 100 crystals, our DFT code's and VASP's mean charges of an element differed by 0.01 e in the median, and by about 0.3 e at most, in perchlorates, where our DFT code's match a calculation with all the electrons."}, "notes": ["A Bader charge is not an oxidation state: in a salt it's usually smaller, and in an alloy it also counts how the atoms share the space.", "Our own script averages the atoms' charges, and gives any maximum of the density on a bond between two like atoms of a non-metal or metalloid to those atoms.", "The remaining notes are on the crystal's structure and ground state.", "r²SCAN puts the magnetic metals Cr, Fe and Co too low in energy beside many of their compounds, so one that has been made can seem unstable, most of all where that element is among its competing phases.", "In an intermetallic compound, boride, carbide or silicide of a transition metal, the gap in r²SCAN can be too wide as well as too narrow."], "values": {"mean_charges_e": {"Sr": 1.32, "Co": -0.33, "In": 0.42, "Ge": -0.21}, "mean_basin_volumes_Å3": {"Sr": 17.0, "Co": 13.3, "In": 19.4, "Ge": 18.4}}, "structure": {"cell": {"a": 6.658, "c": 8.243}, "sites": [["Sr", "2a", 0, 0, 0], ["Co", "8i", 0.1466, 0.1466, 0.399], ["In", "4c", 0, 0.5, 0], ["Ge", "8i", 0.1888, 0.1888, 0.6938]], "relaxed_in": "r²SCAN", "starting_structure": "a calculated one, made by putting other elements into a structure from the Materials Project or the Crystallography Open Database and relaxing it with the learned potential PET-OMat"}, "ground_state": {"method": "r²SCAN", "program": "our DFT code", "energy_above_hull_meV_per_atom": 27, "magnetic_order": "none"}, "run_times": {"this_property": ["Our DFT code, r²SCAN single point with Bader charges (11 atoms, 192 k-points): 31 s on 4 vCPUs (AMD EPYC)."]}}